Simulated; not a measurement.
{"formula": "Sr2CoNpO6", "space_group": "P2_1/c", "property": "effective masses", "method": {"name": "r²SCAN+U without spin–orbit coupling or phonons, as the bare bands' conductivity masses, averaged over each edge's carriers at 300 K", "program": "The DFT code and BoltzTraP2 26.3.1"}, "notes": ["A carrier's mass is the harmonic mean over directions.", "The distance to the next band is the least at one k-point, among the states within 0.1 eV of the edge.", "A density-of-states mass is that of one band with both spins which would hold as many carriers.", "The moments are held in their order, which a real crystal may have lost at 300 K. Another order, even of nearly the same energy, can halve or double a heavy mass.", "These masses can depend strongly on the U, and with the same U two codes differed by a quarter in one of our tests. Real carriers in such a crystal may hop as small polarons, which are left out.", "In reality an actinide's 5f bands are much changed by spin–orbit coupling and by correlation, which are left out, so the figures for any edge that is made of them are only a rough guide.", "Coordinates of k are in the reciprocal axes of the conventional cell.", "The remaining notes are on the crystal's structure and ground state.", "A partly filled 5f shell has several states in r²SCAN, and a calculation can end in one that is up to 0.1 eV per atom above the lowest, with another gap and another ranking of the magnetic orders.", "The ground state's moments on neptunium are the spins alone, without the orbital moments that spin–orbit coupling brings. The real moments on neptunium, and their order, may be quite different, or they may vanish.", "r²SCAN puts the filled 5f levels of neptunium too high and the empty ones too low, so the real gap may be much wider than r²SCAN's, as it was by 1.5 to 2 eV in our tests of three dioxides.", "With spin–orbit coupling a gap in r²SCAN+U is usually too narrow, so it needn't be nearer the real one than the gap without.", "r²SCAN+U can choose the wrong magnetic order, or give one to a crystal that really has none."], "caution": "Some of these results are doubtful; see the notes after them.", "structure": {"cell": {"a": 5.765, "b": 5.795, "c": 9.97, "beta": 125.23}, "sites": [["Sr", "4e", 0.2423, 0.0332, 0.749], ["Co", "2a", 0, 0, 0], ["Np", "2d", 0.5, 0, 0.5], ["O", "4e", 0.1827, 0.2134, 0.465], ["O", "4e", 0.2492, 0.7178, 0.4615], ["O", "4e", 0.3221, 0.0167, 0.252]], "relaxed_in": "r²SCAN+U (U = 2.3 eV on Co)", "starting_structure": "a calculated one from the Alexandria database"}, "values": {"electron_mass_mₑ": 9.9, "electron_masses_by_direction_mₑ": {"at 11° from [10−1]": 8.6, "along b": 10, "at 25° from [101]": 11}, "electron_density_of_states_mass_mₑ": 6.9, "effective_density_of_conduction_states_at_300_K_per_cm3": 4.5e+20, "conduction_bottom_at": "Γ", "distance_to_the_next_conduction_band_of_its_spin_eV": 0.0, "distance_to_the_conduction_bottom_of_the_other_spin_eV": 0.05, "hole_mass_mₑ": 8.8, "hole_masses_by_direction_mₑ": {"along b": 7.0, "at 23° from [101]": 8.0, "at 12° from [10−1]": 14}, "hole_density_of_states_mass_mₑ": 8.5, "effective_density_of_valence_states_at_300_K_per_cm3": 6.2e+20, "valence_top_at": "zone-boundary point k = (0.5, 0.5, −0.5)", "distance_to_the_next_valence_band_of_its_spin_eV": 0.0, "distance_to_the_valence_top_of_the_other_spin_eV": 0.05}, "ground_state": {"method": "r²SCAN+U", "program": "dft", "energy_above_hull_meV_per_atom": 0, "magnetic_order": "ferromagnetic"}, "notes_on_the_results": {"notes": ["Two bands of one spin meet at the valence top, to within 5 meV.", "HSE06 puts the conduction bottom at zone-boundary point k = (0.5, 0, 0), so the electrons' masses may differ from these."], "on_the_method": {"known_error": "We have no test on magnets or on bands as narrow as its electrons' and holes', whose masses depend strongly on the functional and the U, and whose real carriers often hop as small polarons."}}, "run_times": {"this_property": ["r²SCAN+U single point with band energies, 5 runs (20 atoms, 160 k-points, spin-polarised): from 73 s (bands at 320 k-points) to 2.6 min (bands at 262 k-points) on 16 vCPUs, summing to 8.5 min.", "BoltzTraP2, band interpolation and Boltzmann transport (20 atoms, 26 bands, 577 irreducible k-points): 11 s on 4 vCPUs (AMD EPYC).", "Together these used 2.3 vCPU-hours."]}}